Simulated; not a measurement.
{"formula": "KHoCr2O8", "space_group": "P-3m1", "property": "refractive index and optical absorption", "method": {"name": "r²SCAN by independent particles, moved to HSE06's gap, without excitons, local fields, phonons or spin–orbit coupling", "program": "our DFT code", "known_error": "We have no test with 4f electrons held in the core, and in our tests on 54 other crystals with direct gaps over 1.2 eV, it missed the refractive index measured below the gap by 3% on average."}, "notes": ["The 4f electrons of Ho are held in the core, so every transition from or to them is missing, and the real crystal can absorb light below these onsets.", "The chromate ion also absorbs light below this gap, by an excitation within the ion, so the gap is no edge of absorption. The onsets and the Abbe number are then too high, and the index too low.", "The onsets share the error of HSE06's gap. We have no test on chromates, and in our tests on 35 oxides of other early transition metals with wide gaps, HSE06 lay 1.0 eV above the measured edge of absorption on average.", "The remaining notes are on the crystal's structure and ground state.", "Ho is calculated as trivalent, with its 4f electrons held in the core, so their moment and levels are left out. Its PAW file is pslibrary's, regenerated with an added f projector that was set by agreement with VASP.", "The gap in r²SCAN is usually too narrow, but the 4f levels that are left out, above all Pr's and Tb's, can really lie inside a wide gap, and make the real one narrower still."], "structure": {"cell": {"a": 5.685, "c": 7.428}, "sites": [["K", "1a", 0, 0, 0], ["Ho", "1b", 0, 0, 0.5], ["Cr", "2d", "1/3", "2/3", 0.2377], ["O", "2d", "1/3", "2/3", 0.0234], ["O", "6i", 0.1747, 0.8253, 0.311]], "relaxed_in": "r²SCAN", "starting_structure": "a calculated one from the Alexandria database"}, "values": {"refractive_index_at_long_wavelengths": 1.91, "electronic_permittivity": 3.65, "refractive_index_at_589_nm": 1.99, "refractive_index_at_589_nm_by_polarisation": {"across c": 1.98, "along c": 2.01}, "birefringence_at_long_wavelengths": 0.035, "birefringence_at_589_nm": 0.03, "abbe_number": 16, "onset_of_direct_absorption_at_1_per_μm_eV": 4.12, "onset_above_band_gap_eV": 0.13, "onset_of_direct_absorption_at_10_per_μm_eV": 4.18, "direct_absorption_at_589_nm_per_μm": 0, "efficiency_of_an_ideal_solar_cell_0.5_μm_thick_by_direct_absorption_percent": 0.0}, "ground_state": {"method": "r²SCAN", "program": "our DFT code", "energy_above_hull_meV_per_atom": 0, "magnetic_order_without_4f_moments": "none"}, "notes_on_the_results": {"notes": ["Every transition is moved up by 1.08 eV, which makes the least direct gap 3.99 eV, as in HSE06. That is also its band gap.", "The transition across r²SCAN's least direct gap, at Γ, is forbidden or nearly so: its Kane energy 2|p|²/m is under 0.01 eV. The first transition at that point whose mean Kane energy is 1 eV or more lies 0.18 eV higher.", "The polarisations' onsets lie close together: their spread, from where one reaches 1 per μm to where all do, is 0.05 eV.", "Up to 11 eV, the mean ε₂, smoothed by 0.1 eV, has 5 peaks, of which the lowest in energy and the most prominent are 7.7 at 4.6 eV, 5.1 at 6.3 eV, 5.1 at 7.8 eV and 3.5 at 9.5 eV."]}, "run_times": {"this_property": ["Our DFT code, HSE06 single point with band energies (12 atoms, 48 k-points, bands at 4 k-points): 59 s on 16 vCPUs (Intel Xeon).", "Our DFT code, r²SCAN single point with independent-particle optics (12 atoms, 100 k-points, 106 bands, k·p interpolation between the k-points): 71 s on 4 vCPUs (Intel Xeon).", "Our DFT code, r²SCAN single point with independent-particle optics (12 atoms, 100 k-points, 1 k-point for the optics, 36 empty bands): 15 s on 4 vCPUs (Intel Xeon).", "Together these used 21 vCPU-minutes."]}}